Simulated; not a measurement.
{"formula": "Pd6SnTeS", "space_group": "I4mm", "property": "orbital make-up of the electronic states", "method": {"name": "r²SCAN, with Löwdin's projections of the states", "program": "our DFT code", "known_error": "In our tests on 61 crystals, our DFT code and VASP agreed within 0.05 eV on a centre and 1 point on a share nine times in ten, but another choice of orbitals often changes a share by 10 to 60% of itself, and typically moves a centre by 0.1 eV, or by 0.3 for an early metal's d and 0.7 for a metal's p."}, "notes": ["Our DFT code projects the states on free atoms' orbitals, made orthogonal by Löwdin's method, and our own script averages over energy, so counts and shares are approximate.", "A shell's centre is the mean energy of the middle 80% of its filled states, over all its element's atoms, and its marks are the means around their 10% and 90% points. Its count includes its share of the bonds, so a formally empty shell has one too.", "Energies are from the Fermi level, and states are counted down to −12 eV, or −17 for Sn 5s, Sn 5p, Te 5s, Te 5p and S 3p. A shell may have gaps between its marks, so its centre is a mean and needn't be a level. Weight in a distant band can pull a mark far out, and the centre too.", "Densities of states are of both spins, and are converged to about 5%, except beside narrow peaks and in dips. Those at the Fermi level are averaged over about 0.1 eV, so beside a steep edge they take in its tail.", "The rest of the states lies in shells that aren't named, such as most elements' outer s, or in no orbital, as between the atoms. Most metals' empty p shells aren't projected on, so their neighbours' counts and shares take in part of that weight.", "These states are calculated without spin–orbit coupling, which would split Sn 5p and Te 5p."], "structure": {"cell": {"a": 4.01, "c": 19.744}, "sites": [["Pd", "2a", 0, 0, 0], ["Pd", "2a", 0, 0, 0.2852], ["Pd", "4b", 0, 0.5, 0.1002], ["Pd", "4b", 0, 0.5, 0.3984], ["Sn", "2a", 0, 0, 0.4975], ["Te", "2a", 0, 0, 0.8045], ["S", "2a", 0, 0, 0.167]], "relaxed_in": "r²SCAN", "starting_structure": "a calculated one, made by putting other elements into a structure from the Materials Project or the Crystallography Open Database and relaxing it with the learned potential PET-OMat"}, "values": {"filled_shells": {"Pd 4d": {"electrons_per_atom": 9.3, "centre_eV": -3.14, "lower_mark_eV": -5.3, "upper_mark_eV": -1.4}, "Sn 5s": {"electrons_per_atom": 1.4, "centre_eV": -8.14, "lower_mark_eV": -9.8, "upper_mark_eV": -1.5}, "Sn 5p": {"electrons_per_atom": 2.5, "centre_eV": -4.5, "lower_mark_eV": -6.3, "upper_mark_eV": -1.4}, "Te 5s": {"electrons_per_atom": 1.8, "centre_eV": -12.2, "lower_mark_eV": -13.0, "upper_mark_eV": -5.4}, "Te 5p": {"electrons_per_atom": 4.0, "centre_eV": -4.29, "lower_mark_eV": -6.3, "upper_mark_eV": -0.8}, "S 3p": {"electrons_per_atom": 4.5, "centre_eV": -4.76, "lower_mark_eV": -6.6, "upper_mark_eV": -0.9}}, "states_at_the_fermi_level_per_eV_per_atom": 0.51, "mean_states_per_eV_per_atom_in_ranges_from_the_fermi_level": {"−1.5 to 0 eV": 0.59, "−0.3 to 0 eV": 0.4, "0 to 0.3 eV": 0.52, "0 to 1.5 eV": 0.43}, "shares_at_the_fermi_level_percent": {"Pd 4d": 55, "S 3p": 18, "Te 5p": 10, "Sn 5p": 8, "Te 5s": 1, "Sn 5s": 1, "the rest": 7}, "states_at_the_fermi_level_per_eV_per_atom_of_its_element": {"Pd 4d": 0.42, "Sn 5s": 0.035, "Sn 5p": 0.37, "Te 5s": 0.038, "Te 5p": 0.48, "S 3p": 0.82}}, "ground_state": {"method": "r²SCAN", "program": "our DFT code", "energy_above_hull_meV_per_atom": 25, "magnetic_order": "none"}, "notes_on_the_results": {"notes": ["Within 1.5 eV of the Fermi level the density of states, per eV and atom and averaged over about 0.1 eV, is highest (1.10) at the lower end of that range. Within 1.5 eV of the Fermi level it is lowest (0.26) at +1.05 eV."]}, "run_times": {"this_property": ["Our DFT code, r²SCAN single point with density of states (9 atoms, 9×9×9 k-mesh, 17×17×17 k-mesh for the density of states): 56 s on 16 vCPUs (AMD EPYC)."]}}